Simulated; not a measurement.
{"formula": "Cs3RbAg2P2", "space_group": "Pm", "property": "band gap", "method": {"name": "HSE06, without phonons or spin–orbit coupling, but for the values that name the coupling", "program": "dft", "known_error": "In our tests on 80 compounds of Cu or Ag, HSE06 missed the measured gap by 0.35 eV on average, and was usually too narrow."}, "notes": ["Coordinates of k are in the reciprocal axes of the conventional cell."], "values": {"band_gap_eV": 1.59, "gap_type": "direct", "valence_top_at": "Γ", "conduction_bottom_at": "Γ", "least_direct_gap_eV": 1.59, "band_gap_with_spin_orbit_eV": 1.59}, "structure": {"cell": {"a": 6.559, "b": 6.195, "c": 6.805, "beta": 107.27}, "sites": [["Cs", "1a", 0, 0, 0], ["Cs", "1a", 0.3512, 0, 0.6648], ["Cs", "1b", 0.0769, 0.5, 0.3678], ["Rb", "1b", 0.7322, 0.5, 0.6996], ["Ag", "2c", 0.5405, 0.2493, 0.1881], ["P", "1a", 0.7745, 0, 0.4308], ["P", "1b", 0.316, 0.5, 0.9397]], "relaxed_in": "r²SCAN+rVV10", "starting_structure": "a calculated one from the Open Quantum Materials Database"}, "ground_state": {"method": "r²SCAN+rVV10", "program": "dft", "energy_above_hull_meV_per_atom": 5, "band_gap_eV": 1.16, "magnetic_order": "none"}, "notes_on_the_results": {"notes": ["The conduction bands are as low at the zone-boundary point k = (0, 0, 0.5), to within 0.01 eV.", "Spin–orbit coupling doesn't change the gap in r²SCAN on this structure, and so is taken not to change HSE06's."]}, "run_times": {"this_property": ["HSE06 single point with band energies (8 atoms, 64 k-points, bands at 2 k-points): 32 s on 16 vCPUs (Intel Xeon).", "r²SCAN single point, 2 runs (8 atoms): 16 s (36 k-points) and 40 s (150 k-points) on 4 vCPUs (Intel Xeon).", "r²SCAN single point with band energies, 2 runs (8 atoms, 36 k-points): 23 s (bands at 20 k-points) and 46 s (bands at 85 k-points) on 4 vCPUs (Intel Xeon).", "r²SCAN+SOC single point with band energies (8 atoms, 36 k-points, with a search for the band edges over many further k-points): 46 s on 16 vCPUs (Intel Xeon).", "Together these used 29 vCPU-minutes.", "Of these, the runs added for a study of the band edges with spin–orbit coupling (methods run: r²SCAN, r²SCAN+SOC) used 21 vCPU-minutes.", "A calculation may also rest on runs that weren't added for it."]}}